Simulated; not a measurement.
{"formula": "Co2FeGa", "space_group": "Fm-3m", "property": "the formation energy and the cohesive energy", "method": {"name": "the RPA on formation and cohesion, starting from the crystal as relaxed in r²SCAN", "program": "VASP 6.6.1", "as_run": ["VASP calculated the energy by the RPA, with exact exchange, on r²SCAN's orbitals, for the structure that r²SCAN relaxed, and moved no atom."], "by_quantity": ["formation energy: RPA; from ferromagnetic hcp Co", "cohesive energy: RPA"], "in_general": "Exact exchange plus correlation in the random-phase approximation (RPA), on r²SCAN's orbitals, for the relaxed crystal, its elements and most free atoms, without vibrations. It takes metals and magnets. In our tests it missed 41 measured formation enthalpies by 0.05 eV per atom on average, and r²SCAN by 0.07. Twelve light insulators' cohesive energies were 0.1 to 0.4 eV per atom below the measurements in Goldzak et al. (2022). VASP gives the exchange and correlation energies. In a second check, our DFT code repeats them for the crystal and most elements, but no free atom. Our own scripts combine and extrapolate runs with several cutoffs, k-meshes, boxes and frozen cores.", "caveats": ["In our two tests on magnetic alloys the RPA was no surer than r²SCAN: both came within 0.02 eV per atom of CoPt's measured formation enthalpy, and bound FePt about 0.1 too strongly.", "The error is judged from the changes with the k-mesh and from tests against a second program. The cohesive energy's error also has an allowance for the free atoms, which is largest, and partly a guess, for an open d shell. Both errors leave out the RPA's own error.", "The RPA's orbitals, r²SCAN's and not PBEsol's, were chosen here partly because they matched measured energies and volumes slightly better, in tests that may have included this crystal."]}, "notes": ["VASP calculated the energy by the RPA, with exact exchange, on r²SCAN's orbitals, for the structure that r²SCAN relaxed, and moved no atom.", "In our two tests on magnetic alloys the RPA was no surer than r²SCAN: both came within 0.02 eV per atom of CoPt's measured formation enthalpy, and bound FePt about 0.1 too strongly.", "The energy of Co₂FeGa is raised by an estimated 0.04 eV per atom, in step with its pure elements' when their magnetism is taken from PBEsol's orbitals, which give truer moments.", "Each code has its own such shift, which cancels in a formation energy as far as the atoms keep their elements' moments.", "The exact exchange has a correction for the frozen outer core of Ga, from separate runs with and without those shells in the valence.", "The error is judged from the changes with the k-mesh and from tests against a second program. The cohesive energy's error also has an allowance for the free atoms, which is largest, and partly a guess, for an open d shell. Both errors leave out the RPA's own error. The calculations went as far as 125 k-points for Co₂FeGa, with reduced cutoffs on the finest mesh."], "values": {"formation_energy_by_the_RPA_in_eV_per_atom": "-0.24 (from ferromagnetic hcp Co)", "cohesive_energy_by_the_RPA_in_eV_per_atom": 4.09}, "structure": {"cell": {"a": 5.671}, "sites": [["Co", "8c", 0.25, 0.25, 0.25], ["Fe", "4a", 0, 0, 0], ["Ga", "4b", 0.5, 0.5, 0.5]], "relaxed_in": "r²SCAN", "starting_structure": "a measured one from the Crystallography Open Database"}, "notes_on_the_results": {"notes": ["Formation energy by the RPA: −0.24 ± 0.06 eV per atom, from ferromagnetic hcp Co (space group P6_3/mmc), ferromagnetic bcc Fe (space group Im-3m) and α-Ga (space group Cmce), whose energies were found beforehand. r²SCAN makes the moments of metallic Co too large, so the magnetic part of its energy is the RPA's on PBEsol's orbitals, which in VASP raises the metal's energy by 0.09 eV for each Co atom. r²SCAN makes the moments of metallic Fe too large, so the magnetic part of its energy is the RPA's on PBEsol's orbitals, which in VASP raises the metal's energy by 0.03 eV for each Fe atom. Solid Co, Fe and Ga are as r²SCAN+rVV10 relaxed them.", "r²SCAN itself gives a formation energy of −0.252 eV per atom, from ferromagnetic fcc Co (space group Fm-3m, lower in r²SCAN than its usual form). From the RPA's forms of the elements it would give about −0.27.", "Cohesive energy by the RPA: 4.09 ± 0.35 eV per atom, from free atoms, without zero-point motion. For comparison, it gives 4.2 ± 0.6 for ferromagnetic hcp Co, 4.2 ± 0.6 for ferromagnetic bcc Fe and 2.72 for α-Ga, in eV per atom.", "r²SCAN itself gives a cohesive energy of 4.49 eV per atom.", "Co₂FeGa was run with spin, in the magnetic order that it was relaxed in, and r²SCAN's orbitals give it up to 2.9 μB on an atom."], "on_the_method": {"uncertainty_of_the_calculation": {"formation energy": "0.06 eV per atom", "cohesive energy": "0.35 eV per atom"}}}, "run_times": {"this_calculation": ["Choice of k-meshes: 1 s on 4 vCPUs (AMD EPYC).", "VASP, r²SCAN ground state, 2 runs (4 atoms, spin-polarised): 27 s (3×3×3 k-mesh) and 4.7 min (18×18×18 k-mesh) on 16 vCPUs (AMD EPYC).", "VASP, RPA@r²SCAN total energy with its ground state (4 atoms, 3×3×3 k-mesh, 540 eV cutoff, all bands, 360 eV response cutoff, spin-polarised): 8.5 min on 32 vCPUs (AMD EPYC).", "VASP, EXX@r²SCAN energy with its ground state, 2 runs (4 atoms, 3×3×3 k-mesh, spin-polarised): 51 to 53 s each on 16 vCPUs (AMD EPYC).", "VASP, RPA@r²SCAN total energy at reduced cutoffs with its ground state, 2 runs (4 atoms, 400 eV cutoff, bands to 220 eV, 150 eV response cutoff, spin-polarised): 1.9 min (3×3×3 k-mesh) and 6.7 min (4×4×4 k-mesh) on 16 vCPUs.", "VASP, RPA@r²SCAN total energy at reduced cutoffs with its ground state (4 atoms, 5×5×5 k-mesh, 400 eV cutoff, bands to 220 eV, 150 eV response cutoff, spin-polarised): 5.7 min on 32 vCPUs (AMD EPYC).", "Together these used 12 vCPU-hours."]}}